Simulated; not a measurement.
{"formula": "KInVCl6", "space_group": "P-31c", "property": "Bader charges", "method": {"name": "r²SCAN+U+rVV10 (U = 1 eV on V), with Bader's analysis of the density", "program": "our DFT code", "known_error": "In our tests on over 100 crystals, our DFT code's and VASP's mean charges of an element differed by 0.01 e in the median, and by about 0.3 e at most, in perchlorates, where our DFT code's match a calculation with all the electrons."}, "notes": ["A Bader charge is not an oxidation state: in a salt it's usually smaller, and in an alloy it also counts how the atoms share the space.", "Our own script averages the atoms' charges, and gives any maximum of the density on a bond between two like atoms of a non-metal or metalloid to those atoms.", "The remaining notes are on the crystal's structure and ground state.", "In our tests on five chlorides and bromides, the gap in r²SCAN with a U was up to 1.5 eV too narrow.", "r²SCAN+U+rVV10 can choose the wrong magnetic order, or give one to a crystal that really has none."], "structure": {"cell": {"a": 6.502, "c": 13.467}, "sites": [["K", "2b", 0, 0, 0], ["In", "2c", "1/3", "2/3", 0.25], ["V", "2d", "2/3", "1/3", 0.25], ["Cl", "12i", 0.0047, 0.3689, 0.6442]], "relaxed_in": "r²SCAN+U+rVV10 (U = 1 eV on V)", "starting_structure": "a calculated one from the Alexandria database"}, "values": {"mean_charges_e": {"K": 0.88, "In": 1.74, "V": 1.46, "Cl": -0.68}, "mean_basin_volumes_Å3": {"K": 21.6, "In": 13.7, "V": 11.3, "Cl": 32.3}}, "ground_state": {"method": "r²SCAN+U+rVV10", "program": "our DFT code", "energy_above_hull_meV_per_atom": 0, "magnetic_order": "antiferromagnetic"}, "notes_on_the_results": {"notes": ["The basins leave out 2% of the cell, where the density is under 0.001 electrons per bohr³."]}, "run_times": {"this_property": ["Our DFT code, r²SCAN+U+rVV10 single point with Bader charges (36 atoms, 54 k-points, spin-polarised): 1.8 min on 16 vCPUs (Intel Xeon)."]}}